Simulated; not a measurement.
{"formula": "Li2Ba4Cd3P6", "space_group": "Cmcm", "property": "refractive index and optical absorption", "method": {"name": "r²SCAN+rVV10 by independent particles, moved to HSE06's gap, without excitons, local fields, phonons or spin–orbit coupling", "program": "dft", "known_error": "In our tests on 54 crystals with direct gaps over 1.2 eV, it missed the refractive index measured below the gap by 3% on average, while Abbe numbers were about a quarter too high, and absorption near the edge was often only half the measured."}, "notes": ["Local fields, which are strong in a molecule or a molecular ion, would lower the index most along its bonds, and can halve the birefringence.", "The onsets share the error of HSE06's gap. In our tests on 150 semiconductors to which it gave 1 to 4 eV, HSE06 missed the measured gap by 0.3 eV on average, and was up to about 1 eV too narrow in ionic ones.", "Coordinates of k are in the reciprocal axes of the conventional cell."], "caution": "Some of these results are doubtful; see the notes after them.", "values": {"refractive_index_at_long_wavelengths": 3.03, "electronic_permittivity": 9.17, "refractive_index_at_589_nm": 3.67, "refractive_index_at_589_nm_by_polarisation": {"along a": 3.64, "along b": 3.89, "along c": 3.47}, "birefringence_at_long_wavelengths": 0.12, "birefringence_at_589_nm": 0.416, "abbe_number": null, "onset_of_direct_absorption_at_1_per_μm_eV": 1.54, "onset_above_band_gap_eV": 0.45, "onset_of_direct_absorption_at_10_per_μm_eV": 2.12, "direct_absorption_at_589_nm_per_μm": 9.5, "efficiency_of_an_ideal_solar_cell_0.5_μm_thick_by_direct_absorption_percent": 21.1}, "structure": {"cell": {"a": 4.475, "b": 19.804, "c": 16.812}, "sites": [["Li", "4c", 0, 0.0639, 0.25], ["Li", "4c", 0, 0.3514, 0.25], ["Ba", "8f", 0, 0.3282, 0.5683], ["Ba", "8f", 0, 0.4845, 0.1221], ["Cd", "4c", 0, 0.2047, 0.25], ["Cd", "8f", 0, 0.15, 0.6256], ["P", "4c", 0, 0.6214, 0.25], ["P", "4c", 0, 0.9309, 0.25], ["P", "8f", 0, 0.0563, 0.0107], ["P", "8f", 0, 0.2814, 0.1188]], "relaxed_in": "r²SCAN+rVV10", "starting_structure": "a calculated one from the Materials Project"}, "ground_state": {"method": "r²SCAN+rVV10", "program": "dft", "energy_above_hull_meV_per_atom": 0, "magnetic_order": "none"}, "notes_on_the_results": {"notes": ["Every transition is moved up by 0.36 eV, which makes the least direct gap 1.13 eV, as in HSE06. The band gap in HSE06 is 1.09 eV, and without phonons nothing is absorbed between the two.", "The transition across r²SCAN+rVV10's least direct gap, at the zone-boundary point k = (0, 1, 0), is forbidden or nearly so: its Kane energy 2|p|²/m is under 0.01 eV. The first transition at that point whose mean Kane energy is 1 eV or more lies 0.88 eV higher.", "Direct absorption that is under 1 per μm, but can still matter in a thick piece, begins at the least direct gap of 1.13 eV.", "Some polarisation reaches 1 per μm at 1.46 eV, and at 1.63 eV all of them do, a spread of 0.17 eV. By axis, it is first reached at 1.63 eV along a, 1.59 eV along b and 1.46 eV along c.", "Up to 8 eV, the mean ε₂, smoothed by 0.1 eV, has a peak of 12 at 4.0 eV.", "Light of 589 nm lies above the direct gap, so the index there is the real part of a complex one, which we haven't tested and which can change fast with the wavelength. The mean index rises by 0.1279 from 656 to 486 nm, for an Abbe number of 20.8, which doesn't count, since the crystal absorbs at or near those wavelengths.", "Sunlight (AM1.5G) offers 44.4 mA/cm² above the band gap of 1.09 eV, of which a film 500 nm thick on a mirror, with no reflection at its front, absorbs 29.2. With only the radiative loss of a perfect absorber with that gap, a film's efficiency would be 21.1%.", "The remaining notes are on the crystal's structure and ground state.", "At its size, the gap in r²SCAN+rVV10 is typically 20 to 40% too narrow, by our tests, and can be under half the real one."]}, "run_times": {"this_property": ["HSE06 single point with band energies (30 atoms, 20 k-points, bands at 3 k-points): 47 s on 32 vCPUs (AMD EPYC).", "r²SCAN+rVV10 single point with independent-particle optics (30 atoms, 81 k-points, 312 bands, k·p interpolation between the k-points): 2.0 min on 16 vCPUs (AMD EPYC).", "r²SCAN+rVV10 single point with independent-particle optics (30 atoms, 81 k-points, 1 k-point for the optics, 85 empty bands): 56 s on 16 vCPUs (AMD EPYC).", "Together these used 72 vCPU-minutes."]}}